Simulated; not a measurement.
{"formula": "BiFeO3", "space_group": "R3c", "property": "relaxed structure and ground state", "method": {"name": "PBEsol", "program": "dft", "in_general": "The crystal is relaxed with density functional theory in a plane-wave PAW code, using PBEsol, a GGA functional, with spin. DFT starts from a learned potential's guess (PET-MAD or PET-OMat) where that lies near the starting structure, and from the starting structure too where the guess goes far. A few collinear magnetic orders are tried wherever a moment survives, and the relaxation keeps the starting symmetry unless such an order lowers it. All this is at 0 K, for perfectly ordered crystals, without zero-point energy, spin–orbit coupling, a Hubbard U or long-range dispersion forces.", "caveats": ["Spin–orbit coupling, which is left out, may narrow or close this gap. In our tests on 266 insulators with bismuth, pooled over methods from PBE and r²SCAN to hybrids and G₀W₀, it took 0.45 eV off the gap in the median, and up to 1.7."]}, "caution": "Some of these results are doubtful; see the notes after them.", "structure": {"cell": {"a": 5.544, "c": 13.649}, "sites": [["Bi", "6a", 0, 0, 0], ["Fe", "6a", 0, 0, 0.2267], ["O", "18b", 0.1031, 0.3505, 0.2899]], "relaxed_in": "PBEsol", "starting_structure": "a measured one from the Crystallography Open Database", "before_relaxation": {"space_group": "R3c", "cell": {"a": 5.579, "c": 13.869}, "sites": [["Bi", "6a", 0, 0, 0], ["Fe", "6a", 0, 0, 0.2202], ["O", "18b", 0.1136, 0.3514, 0.2852]]}}, "values": {"volume_Å3_per_atom": 12.11, "density_g_per_cm3": 8.58, "formation_energy_eV_per_atom": -1.268, "band_gap_eV": 0.85, "least_direct_gap_eV": 0.86, "magnetic_order": "antiferromagnetic", "net_spin_moment_μB_per_formula_unit": 0.0, "largest_atomic_spin_moment_μB": 3.39}, "measured": ["Measured at 298 K: a = 5.579 Å and c = 13.869 Å (Palewicz et al., Acta Crystallographica B, 2007; COD 2102909). The relaxed volume is 2.8% smaller. In the measured cell, the relaxed fractional coordinates put every atom within 0.06 Å of its measured place."], "notes_on_the_results": {"notes": ["Relaxed BiFeO₃: space group R3c, 10 atoms in the primitive cell, 12.11 Å³ per atom, 8.58 g/cm³", "Neighbours: Bi has 6 O (3 at 2.30 and 3 at 2.45 Å). Fe has 6 O (3 at 1.93 and 3 at 2.11 Å) [FeO₆ octahedron, angles 80 to 102°]. O has 2 Fe at 1.93 and 2.11 Å and 2 Bi at 2.30 and 2.45 Å. The shortest Bi–Fe distance is 3.09 Å, Bi–Bi 3.93 Å and Fe–Fe 3.93 Å.", "Formation energy: −1.268 eV per atom, from rhombohedral Bi (space group R-3m), hcp Fe (space group P6_3/mmc, antiferromagnetic in PBEsol, unlike the real metal; PBEsol puts this form 37 meV per atom lower than bcc Fe) and O₂ molecules.", "Magnetism: antiferromagnetic, with no net moment. Spins are opposed in all of the Fe–Fe pairs at 3.93 Å and in none at 5.54 Å. The spins form alternating (001) layers, 2.3 Å apart. The pairs that O bridges at over 140° are Fe–O–Fe at 3.93 Å (152°), all opposed. The moments within atomic spheres, whose radii are about 0.4 of each atom's shortest bond and so grow with it, are Fe ±3.39, O ±0.07 μB.", "This is the lowest state found from 22 collinear starts. On one structure close to the final one, rougher runs with fewer k-points give the states these energies in meV per Fe, by the share of Fe–Fe pairs that are opposed: this order (all at 3.93 Å), −376; 2/3 at 3.93 Å, −258; half at 3.93 Å, −184; 1/3 at 3.93 Å, −141; parallel, 0. With each relaxed and with the full k-points, this state lies 243 meV per Fe below parallel spins. In the list, the states at −141 and 0 are metals.", "The starting symmetry leaves electrons in a partly filled degenerate level, which this order's lower symmetry splits. Parallel spins weren't found with it split alike, so the difference between the two isn't a coupling of spins alone, and isn't counted as one.", "Band gap (PBEsol): 0.85 eV, indirect, from a point near k = (0, 0.02, 1.2) to the zone-boundary point k = (0, 0, 1.5). At their nearest, the two edges' k-points lie 0.14 Å⁻¹ apart. The least direct gap is 0.86 eV, at a point near k = (0, 0, 1.29). Spin–orbit coupling, which is left out, may narrow or close this gap. In our tests on 266 insulators with bismuth, pooled over methods from PBE and r²SCAN to hybrids and G₀W₀, it took 0.45 eV off the gap in the median, and up to 1.7. Here k is in the reciprocal axes of the conventional cell."]}, "run_times": {"this_calculation": ["PBEsol single point, 24 runs: from 5 s (10 atoms, 196 k-points, light settings) to 25 s (10 atoms, 9×9×9 k-mesh, spin-polarised) on 4 vCPUs (Intel Xeon), summing to 4.5 min.", "PBEsol single point, 7 runs (20 atoms, 108 k-points, spin-polarised, light settings): 8 to 12 s each on 16 vCPUs, summing to 70 s.", "PBEsol relaxation, 3 runs (10 atoms, spin-polarised, 8 steps): from 13 s (196 k-points) to 14 s (7×7×7 k-mesh) on 16 vCPUs (Intel Xeon), summing to 40 s.", "PBEsol single point with band energies (10 atoms, 7×7×7 k-mesh, bands at 175 k-points, spin-polarised): 33 s on 16 vCPUs (AMD EPYC).", "PBEsol single point with band energies (10 atoms, 7×7×7 k-mesh, bands at 29 k-points, spin-polarised): 27 s on 4 vCPUs (Intel Xeon).", "Together these used 58 vCPU-minutes."]}}